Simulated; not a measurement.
{"formula": "Cr2Rh6Pt", "space_group": "C2/m", "property": "magnetic ground state among collinear orders", "method": {"name": "r²SCAN", "program": "dft", "known_error": "On metals of V to Ni other than oxides and halides in our tests, it told rightly whether a magnet has a net moment or is an antiferromagnet in 82 of 96, made strong magnets' net moments 14% too large on average, and gave moments to 13 of 22 that have no magnetic order. Its competing phases and elements may have used any of our builds. Put on one zero, their energies agreed within 0.13 meV per atom in nine of ten, but about one magnetic run in fifty ended in another state."}, "notes": ["The moments are spins alone, and a site's is that within a sphere whose radius is about 0.4 of its atom's shortest bond.", "A label such as Rh1 counts that element's sites, in the structure's order.", "The values with spin–orbit coupling rest on a further run, with no atom moved and the spins started along c. All the others leave it out.", "r²SCAN puts the magnetic metals Cr, Fe and Co too low in energy beside many of their compounds, so one that has been made can seem unstable, most of all where that element is among its competing phases.", "Plain r²SCAN's moments in the antiferromagnetic metals that we tested were about right where the measured ones are large, but 1 to 2 μB too high where those are about 2 μB or less. Plain r²SCAN also gives moments, small or large, to many metals that have no magnetic order."], "caution": "Some of these results are doubtful; see the notes after them.", "structure": {"cell": {"a": 8.507, "b": 3.814, "c": 8.068, "beta": 108.6}, "sites": [["Cr", "4i", 0.3328, 0, 0.7771], ["Rh", "4i", 0.0022, 0, 0.6662], ["Rh", "4i", 0.3324, 0, 0.4477], ["Rh", "4i", 0.3357, 0, 0.1136], ["Pt", "2a", 0, 0, 0]], "relaxed_in": "r²SCAN", "starting_structure": "a calculated one from the Alexandria database"}, "values": {"magnetic_order": "antiferromagnetic", "kind_of_order_is_decided_in_this_method": true, "net_moment_μB_per_formula_unit": 0.0, "site_moments_μB": {"Cr": [2.74, -2.74], "Rh1": [0.18, -0.18], "Rh3": [0.11, -0.11]}, "with_spin_orbit": {"sizes_of_spin_moments_μB": {"Cr": 2.73, "Rh": {"from": 0.01, "to": 0.18}}}, "without_it_on_the_same_k_points": {"sizes_of_spin_moments_μB": {"Cr": 2.73, "Rh": {"from": 0.01, "to": 0.19}}}, "list_of_orders": [{"order": "the ground state's order (spins opposed in none of the Cr–Cr pairs at 3.82 Å, none at 3.84 Å, all at 4.65 Å and all at 4.67 Å)", "energy_meV_per_magnetic_atom": -5.9}, {"order": "parallel spins on Cr with Rh3 opposed", "energy_meV_per_magnetic_atom": 0}, {"order": "spins opposed in none of the Cr–Cr pairs at 3.82 Å, none at 3.84 Å, none at 4.65 Å and all at 4.67 Å", "energy_meV_per_magnetic_atom": 16.7}, {"order": "spins opposed in all of the Cr–Cr pairs at 3.82 Å, all at 3.84 Å, half at 4.65 Å and half at 4.67 Å", "energy_meV_per_magnetic_atom": 30}]}, "ground_state": {"method": "r²SCAN", "program": "dft", "energy_above_hull_meV_per_atom": 46}, "notes_on_the_results": {"notes": ["By their coarse meshes of k-points, the list's energies can be several meV off.", "Spins are parallel out to 3.81 Å, and opposed in all of the Cr–Cr pairs at 4.66 Å and in none at 5.39 Å. The spins form alternating (010) layers, 1.9 Å apart.", "This is the lowest state found from 14 collinear starts. The list's distances and energies, per Cr, are from rougher runs with fewer k-points, on the structure relaxed from parallel spins. With the two compared states relaxed and with the full k-points, this state lies 22 meV per Cr below the state whose large Cr spins are parallel. The list leaves out further states, from +33 up."]}}